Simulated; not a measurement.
{"formula": "Ba5Ta4O15", "space_group": "P-3m1", "property": "surface energy and band edges", "of": {"face": "(1 0 -1 0)", "termination": "half a plane of O, with Ba2TaO2 at 0.84 Å beneath it as cut"}, "method": {"name": "r²SCAN on a slab, with HSE06 for the band edges that are marked so", "program": "dft", "known_error": "In our tests on ten faces, ionisation energies were on average 0.4 eV off in HSE06 and 0.8 in r²SCAN, and up to 1.1 and 1.7 too low (MgO), and seven faces' affinities 0.3 and 0.4 eV off on average, and up to 0.9 and 1.2; the surface energy is untested."}, "notes": ["The band edges are the crystal's own, and leave out the face's states in the gap.", "The cut leaves half of one plane on each side, and a face that ends in a whole plane can have very different values.", "The cut breaks 26.2 Ba–O (2.68 to 3.30 Å) and 5.8 Ta–O (1.95 to 2.08 Å) bonds per nm², for the two new faces together.", "The slab is bare and stoichiometric. A learned potential (PET-OMat) chose its cut and starting positions, from which r²SCAN relaxed it, with its middle held. A reconstruction may have been missed.", "The remaining notes are on the crystal's structure and ground state.", "In a wide-gap oxide of Ti, V, Nb, Ta, Mo or W, the gap in r²SCAN is typically 0 to 15% below the measured edge of absorption, by our tests.", "With spin–orbit coupling a gap in r²SCAN is usually too narrow, so it needn't be nearer the real one than the gap without."], "caution": "Some of these results are doubtful; see the notes after them.", "structure": {"cell": {"a": 5.8, "c": 11.849}, "sites": [["Ba", "1a", 0, 0, 0], ["Ba", "2d", "1/3", "2/3", 0.2114], ["Ba", "2d", "1/3", "2/3", 0.5679], ["Ta", "2c", 0, 0, 0.3137], ["Ta", "2d", "1/3", "2/3", 0.8962], ["O", "3e", 0.5, 0, 0], ["O", "6i", 0.1633, 0.8367, 0.3859], ["O", "6i", 0.1689, 0.8311, 0.8093]], "relaxed_in": "r²SCAN", "starting_structure": "a measured one from the Crystallography Open Database", "slab": {"atoms": 96, "thickness_A": 20.1, "surface_cell": {"a": 5.8, "b": 11.85, "gamma": 90.0}}}, "values": {"surface_energy_J_per_m2": 1.06, "ionisation_energy_eV": 5.63, "electron_affinity_eV": 2.01, "ionisation_energy_hse06_eV": 6.32, "electron_affinity_hse06_eV": 1.77, "gap_at_face_eV": 3.49, "filled_surface_states_above_valence_top_eV": 0.13, "tensile_surface_stress_averaged_over_directions_N_per_m": -0.3, "outer_atoms_move_out_from_slab_middle_A": {"O": 0.36}}, "ground_state": {"method": "r²SCAN", "program": "dft", "energy_above_hull_meV_per_atom": 0, "magnetic_order": "none"}, "notes_on_the_results": {"notes": ["Relaxing moves O atoms by up to 1.5 Å, so the values are of a face that has rearranged, and may no longer end as it was cut.", "The values leave out spin–orbit coupling, which takes the crystal's gap from 3.62 to 3.51 eV, and can move both band edges."]}, "run_times": {"this_property": ["The learned potential PET-OMat, first guess at the structure, which DFT may not use (24 atoms): 11 s on 4 vCPUs (AMD EPYC).", "The learned potential PET-OMat, screening and relaxations of candidate slabs, 3 runs (at most 128 atoms): from 86 s (1 face) to 6.7 min (13 faces) on 16 vCPUs, summing to 10 min.", "r²SCAN relaxation in a fixed cell (24 atoms, 9 k-points, cell with vacuum, 5 steps): 45 s on 4 vCPUs (AMD EPYC).", "r²SCAN relaxation in a fixed cell, 7 runs (cell with vacuum): from 45 s (48 atoms, 9 k-points, 5 steps) to 26 min (120 atoms, 9 k-points, 8 steps) on 16 vCPUs (AMD EPYC), summing to 77 min.", "r²SCAN single point, 6 runs: from 8 s (24 atoms, 9 k-points, cell with vacuum) to 37 s (48 atoms, 16 k-points, cell with vacuum) on 4 vCPUs (AMD EPYC), summing to 1.8 min.", "r²SCAN single point, 11 runs (cell with vacuum): from 25 s (72 atoms, 3 k-points) to 4.4 min (120 atoms, 8 k-points) on 16 vCPUs (AMD EPYC), summing to 23 min.", "r²SCAN single point with band energies, 4 runs (cell with vacuum): from 20 s (48 atoms, 16 k-points, bands at 12 k-points) to 14 min (120 atoms, 8 k-points, bands at 18 k-points) on 16 vCPUs (AMD EPYC), summing to 40 min.", "r²SCAN single point with band energies (24 atoms, 36 k-points, bands at 1 k-point): 11 s on 4 vCPUs (AMD EPYC).", "HSE06 single point with band energies (24 atoms, 36 k-points, bands at 1 k-point): 46 s on 16 vCPUs (AMD EPYC).", "HSE06 single point, 4 runs (cell with vacuum): from 48 s (24 atoms, 9 k-points) to 81 min (72 atoms, 6 k-points) on 16 vCPUs (AMD EPYC), summing to 1.9 h.", "Together these used 72 vCPU-hours.", "These runs were for 4 cuts of its faces together."]}}